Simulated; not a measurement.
{"formula": "GdPS4", "space_group": "I4_1/acd", "property": "effective masses", "method": {"name": "r²SCAN without spin–orbit coupling or phonons, as the bare bands' conductivity masses, averaged over each edge's carriers at 300 K", "program": "The DFT code and BoltzTraP2 26.3.1"}, "notes": ["A carrier's mass is the harmonic mean over directions.", "The distance to the next band is the least at one k-point, among the states within 0.1 eV of the edge.", "Spin–orbit coupling on its heavy atoms can change the masses markedly.", "Spin–orbit coupling splits a degenerate valence top, and can make the holes' density-of-states mass lighter.", "The moments are held in their order, which a real crystal may have lost at 300 K. Another order, even of nearly the same energy, can halve or double a heavy mass.", "Values are capped at 50 mₑ. A heavier mass is only rough, and the interpolation's noise can make it far too light.", "Coordinates of k are in the reciprocal axes of the conventional cell.", "The remaining notes are on the crystal's structure and ground state.", "The gap in r²SCAN is typically 20 to 30% too narrow, by our tests.", "r²SCAN can choose the wrong magnetic order, or give one to a crystal that really has none."], "caution": "Some of these results are doubtful; see the notes after them.", "structure": {"origin_choice": 2, "cell": {"a": 10.809, "c": 19.174}, "sites": [["Gd", "8a", 0, 0.25, 0.375], ["Gd", "8b", 0, 0.25, 0.125], ["P", "16e", 0.0375, 0, 0.25], ["S", "32g", 0.0664, 0.0035, 0.8385], ["S", "32g", 0.0896, 0.1133, 0.0029]], "relaxed_in": "r²SCAN", "starting_structure": "a measured one from the Crystallography Open Database"}, "values": {"electron_mass_mₑ": "over 50", "electron_masses_by_direction_mₑ": {"in the ab plane": "over 50", "along c": "over 50"}, "electron_density_of_states_mass_mₑ": 30, "effective_density_of_conduction_states_at_300_K_per_cm3": 4e+21, "conduction_bottom_at": "zone-boundary point k = (0.5, 0.5, 0)", "distance_to_the_next_conduction_band_of_its_spin_eV": 0.0, "hole_mass_mₑ": 2.1, "hole_masses_by_direction_mₑ": {"in the ab plane": 2.7, "along c": 1.5}, "hole_density_of_states_mass_mₑ": 3.1, "effective_density_of_valence_states_at_300_K_per_cm3": 1.4e+20, "valence_top_at": "zone-boundary point k = (0, 0, 1)", "distance_to_the_next_valence_band_of_its_spin_eV": 0.0}, "ground_state": {"method": "r²SCAN", "program": "dft", "energy_above_hull_meV_per_atom": 0, "magnetic_order": "antiferromagnetic", "kind_of_order_is_decided_in_this_method": false}, "notes_on_the_results": {"notes": ["Electrons, whose edge lies at the zone-boundary point k = (0.5, 0.5, 0): 56 mₑ in the ab plane and 140 along c, with a harmonic mean of 70. Their density-of-states mass, with all bands and valleys, is 29.5 mₑ. At the edge's own wavevector, the next band of its spin lies 0.02 eV higher. Among the states within 0.1 eV of the edge, that vertical distance falls to zero.", "Two bands of one spin meet at the valence top, to within 5 meV.", "HSE06 puts the conduction bottom near k = (0.33, 0, 1), so the electrons' masses may differ from these.", "The conduction bottom is probably gadolinium's empty 4f level, as it chiefly was in 161 of the 162 similar crystals with such heavy electrons whose edges we analysed. The electrons' masses then depend strongly on where that level falls, and in one repeat a second code's was nearly three times as heavy.", "The remaining notes are on the crystal's structure and ground state.", "Learned potentials relaxed some other structures of this formula and put them higher, and DFT didn't calculate them, so one may still be lower.", "The magnetic order is undecided, since the lowest states are too close to rank with confidence.", "The gap depends on the order: in r²SCAN and on the same k-points, another state, with a net moment of 1.8 μB per formula unit, has a gap that is 0.06 eV narrower."], "on_the_method": {"known_error": "We have no test on magnets or on bands as narrow as its electrons', whose masses depend strongly on the functional, and whose real carriers often hop as small polarons."}}, "run_times": {"this_property": ["r²SCAN single point with band energies, 8 runs (48 atoms, 32 k-points, spin-polarised): from 34 s (bands at 1 k-point) to 8.0 min (bands at 160 k-points) on 16 vCPUs (AMD EPYC), summing to 39 min.", "BoltzTraP2, band interpolation and Boltzmann transport (48 atoms, 80 bands, 150 irreducible k-points): 8 s on 4 vCPUs (AMD EPYC).", "Together these used 11 vCPU-hours."]}}